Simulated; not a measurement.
{"material": "amorphous Ge₂₉Sb₁₈Se₅₃", "nominal_atomic_percent": {"Ge": 29.0, "Sb": 18.0, "Se": 53.0}, "how_its_cells_were_made": "A learned potential (a NEP) cooled 6 melts of about 100 atoms (starting temperature 1200 K) at 0.7 K/ps, under 0.3 GPa, and another, PET-MAD, annealed them. VASP, in r²SCAN+rVV10 without spin, then relaxed each glass's atoms and volume at 0 K. The melts were cooled under a load, which was chosen to bring six trial glasses near their measured densities. So fast a quench leaves more disorder than a real glass has, and the composition may really crystallise or unmix.", "cell": "Number 2 of 6. One cell's values scatter about the glass's.", "atoms_in_the_cell": {"Ge": 29, "Sb": 18, "Se": 53}, "structure": {"method": "A learned potential's quench, last relaxed in r²SCAN+rVV10 by our DFT code.", "cubic_cell_side_angstrom": 14.258, "positions_angstrom": {"Ge": [[13.24, 4.55, 7.73], [11.1, 11.28, 11.02], [7.93, 14.09, 7.32], [5.46, 7.55, 10.69], [12.35, 7.44, 5.67], [11.74, 7.9, 9.96], [13.83, 13.73, 2.36], [5.42, 7.84, 2.4], [10.35, 3.4, 11.55], [0.59, 1.3, 10.21], [3.97, 9.72, 6.88], [9.74, 13.55, 14.02], [2.84, 6.83, 13.75], [11.1, 5.35, 14.24], [10.48, 2.88, 3.03], [1.57, 7.43, 6.04], [9.47, 10.26, 3.68], [2.8, 13.87, 3.87], [3.22, 0.62, 13.22], [13.78, 6.58, 9.13], [12.72, 0.54, 4.44], [13.12, 0.07, 6.84], [13.59, 3.52, 2.02], [2.63, 5.09, 10.72], [5.72, 13.06, 7.68], [9.42, 1.55, 6.26], [6.34, 2.6, 4.28], [2.68, 13.96, 6.42], [1.64, 12.4, 8.07]], "Sb": [[12.43, 13.6, 10.81], [2.51, 3.65, 3.13], [8.0, 7.15, 5.25], [7.86, 13.18, 10.69], [6.16, 8.87, 8.38], [11.13, 0.96, 8.45], [9.24, 10.61, 9.16], [8.41, 2.24, 1.29], [6.85, 10.27, 0.59], [12.71, 9.42, 3.29], [1.23, 9.91, 0.91], [6.39, 1.97, 12.99], [5.02, 13.77, 2.25], [13.74, 13.3, 13.48], [1.44, 11.34, 12.61], [9.73, 6.66, 11.31], [4.4, 2.03, 0.88], [1.07, 4.07, 5.78]], "Se": [[5.04, 5.25, 10.35], [5.5, 6.91, 4.56], [6.61, 3.87, 2.3], [12.85, 9.68, 11.13], [1.51, 7.18, 10.34], [14.03, 8.35, 7.41], [2.95, 5.88, 6.96], [13.0, 2.97, 4.5], [7.46, 7.82, 1.22], [6.9, 0.33, 3.83], [10.62, 7.56, 13.56], [0.65, 7.61, 14.05], [7.06, 6.58, 7.63], [12.18, 3.14, 9.44], [1.96, 3.34, 9.35], [9.93, 11.25, 13.11], [4.87, 11.75, 5.88], [11.95, 1.89, 1.24], [7.99, 3.43, 5.81], [4.75, 10.1, 2.16], [11.99, 5.49, 2.13], [10.27, 0.48, 4.17], [7.73, 8.36, 11.37], [7.61, 1.14, 9.39], [1.53, 1.19, 2.54], [2.46, 4.6, 13.03], [7.93, 9.75, 5.42], [7.19, 13.69, 13.2], [0.9, 1.3, 7.14], [0.18, 6.29, 4.45], [8.38, 11.74, 2.16], [13.6, 12.07, 7.47], [8.98, 4.24, 13.92], [12.96, 10.5, 0.91], [5.6, 12.07, 9.86], [11.43, 11.31, 4.53], [1.99, 13.48, 10.14], [4.08, 2.84, 5.01], [4.46, 1.38, 11.34], [10.45, 0.62, 11.93], [12.39, 4.35, 12.53], [10.41, 8.34, 2.69], [1.24, 12.13, 3.4], [9.78, 12.52, 7.41], [4.11, 8.48, 12.47], [3.47, 12.56, 13.66], [10.62, 8.78, 8.02], [11.27, 5.56, 6.75], [0.88, 1.25, 12.9], [2.57, 9.26, 4.96], [2.54, 10.31, 8.71], [4.44, 0.8, 7.61], [3.88, 6.25, 1.56]]}}, "density": {"method": "The volume that VASP's r²SCAN+rVV10 gave after the learned potential's quench.", "known_error": "It was about 4% under the measured density in 32 chalcogenide glasses and films.", "g_per_cm3": 4.86}, "thermal_conductivity": {"method": "Calculated by the harmonic theory of Allen and Feldman, in r²SCAN+rVV10 without spin, by our plane-wave PAW DFT code. That relaxed the cell's atoms again at its volume, to 0.003 eV/Å, and found its force constants by perturbation theory, at 300 eV and Γ. They were interpolated to 4×4×4 wavevectors. The long-ranged forces of the Born charges are left out in this cell, where the filled and empty levels at that k-point, which may be a defect's, lie within 0.5 eV, and the levels there are smeared by 0.05 eV. A mode's diffusivity sums its couplings to the others by the heat flux, and we gave that sum's delta function a Gaussian's standard deviation of 0.37 meV, which is four spacings of the lower half of the modes. The modes have Bose–Einstein statistics, and the structure is frozen at every temperature. Anharmonicity, the long free paths of sound waves, any electrons' heat and a film's interfaces are left out.", "known_error": "It usually reads low, and it failed its check on changes. For about 35 chalcogenide glasses and films at room temperature, it gave a median of about 0.75 of the measured value, and 0.6 to 1.15 for eight in ten. Most bulk selenides read about 0.7, as did Ge₂Sb₂Te₅, the best-measured film, while one laboratory's films and two Te-rich glasses mostly read high. It followed the changes among bulk Ge–Ga–Se glasses, but among like tellurides it did worse than assuming none. Other temperatures are unchecked, and many such glasses soften or crystallise below 600 K.", "at_300_k_w_per_m_k": 0.166, "along_x_y_and_z_at_300_k_w_per_m_k": [0.189, 0.148, 0.16], "by_temperature_w_per_m_k": {"100 K": 0.152, "150 K": 0.16, "200 K": 0.163, "250 K": 0.165, "300 K": 0.166, "400 K": 0.167, "500 K": 0.167, "600 K": 0.167}}, "run_times": ["r²SCAN+rVV10 relaxation, perturbation theory and Allen–Feldman sums in our DFT code (100 atoms): 932 s on 16 vCPUs (AMD EPYC)."]}